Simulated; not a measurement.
{"material": "amorphous Ga₆₅Zn₃₅ oxide", "family": "amorphous oxide semiconductors", "design": {"base": "Zn", "second": "Ga", "second_percent": 65, "third": null, "third_percent": 0, "fourth": null, "fourth_percent": 0}, "nominal_atomic_percent": {"Ga": 27.96, "O": 56.99, "Zn": 15.05}, "method": "One cell of this glass, which learned potentials quenched from the melt and DFT then relaxed. One cell's values scatter about the glass's. Springs kept the hot anions from pairing. So fast a quench leaves more disorder than a real glass has, and the composition may really crystallise or unmix. VASP then calculated the cells in r²SCAN+rVV10 at one k-point, without spin. A cell counts as relaxed if no force is over 0.15 eV/Å. A learned potential proposes how the ions follow a strain or a field, and directions in which it slides are pinned. That can leave one cell's modulus a fifth too high. The moduli are Voigt's averages, an upper bound. Neighbours are counted within 1.32 times the cation's usual distance to its three nearest anions, and their means are over the cations. The mean bond length averages each kind of bond's median. The formation energy is from the elements' crystals and molecules, whose runs had their own cutoff and k-meshes, with no correction. The electrons' responses are plain r²SCAN's. ε∞ is from our DFT code, by perturbation theory on a 3×3×3 mesh, with the cells as VASP had relaxed them. The ions' part of κ is VASP's, with Born charges from a finite field at one k-point. The spectrum is VASP's, of independent electrons on a 3×3×3 mesh, with the empty bands raised by HSE06's shift. Tauc's line is fitted where α is 30,000 to 200,000 per cm, and no gap is given where it ends well below the cells' lowest transitions. The index is at 633 nm, from our DFT code's ε∞, with that spectrum's dispersion.", "check_against_measurements": {"summary": "Against measurements on dense films and bulk glasses of oxides and oxynitrides, this method's mean error, and its root-mean-square error in a change, were: density 1% low and 5% (45 cases); Young's modulus 18% low and 21% (29 cases); index 1% high and 3% (34 cases); dielectric constant κ 3% low and 37% (76 cases); Tauc gap 13% low and 23% (31 cases, and 1 with no value). Over amorphous materials of all sorts, they were 1% high and 2% for 50 bond lengths, and 1% high and 13% for 53 coordination numbers. No formation energy or thermal conductivity was compared. Those cases had ε∞ from VASP's finite field at one k-point, so the index and κ with our DFT code's ε∞ haven't been compared with measurements.", "properties": {"density": {"bar": "met", "least_change_taken_as_resolved": "12%"}, "Young's modulus": {"bar": "missed, with an error in a change of 21% (23% among films), against a bar of 11% and 64% for predicting no change", "least_change_taken_as_resolved": "26%"}, "refractive index": {"bar": "missed, with an error in a change of 4.1% among films, against a bar of 3.5% and 19% for predicting no change", "least_change_taken_as_resolved": "7%"}, "dielectric constant κ": {"bar": "missed, with an error in a change of 37% (45% among films), against a bar of 15% and 90% for predicting no change", "least_change_taken_as_resolved": "57%"}, "mean bond length": {"bar": "missed, with an error in a change of 2.7% among films, against a bar of 2% and 22% for predicting no change", "least_change_taken_as_resolved": "4%"}, "mean coordination number": {"bar": "missed, with an error in a change of 13% (15% among films), against a bar of 10% and 69% for predicting no change", "least_change_taken_as_resolved": "17%"}}}, "atoms_in_the_cell": {"Ga": 28, "O": 57, "Zn": 15}, "density_g_per_cm3": 5.198, "youngs_modulus_gpa": 106.212, "mean_coordination": 4.302, "mean_bond_length_angstrom": 1.912, "formation_energy_ev_per_atom": -1.873, "static_dielectric_constant": 11.509, "refractive_index": 1.943, "bulk_modulus_gpa": 113.112, "shear_modulus_gpa": 39.528, "electronic_dielectric_constant": 3.647, "hse06_gap_between_levels_at_gamma_ev": 3.259, "failures": [], "structure_from_the_learned_potential": {"cubic_cell_side_angstrom": 10.727, "positions_angstrom": {"Ga": [[5.7, 4.828, 5.002], [9.634, 0.782, 7.181], [0.296, 9.094, 6.011], [7.546, 5.277, 9.138], [5.983, 2.656, 0.362], [2.723, 7.5, 6.202], [3.021, 3.759, 5.071], [2.379, 9.932, 1.117], [2.358, 6.694, 0.97], [3.216, 3.538, 10.429], [4.245, 4.559, 2.607], [7.665, 2.983, 7.086], [4.076, 0.516, 9.457], [9.897, 10.295, 10.66], [0.631, 4.597, 1.621], [8.671, 8.302, 8.153], [8.212, 4.797, 1.413], [1.481, 7.514, 3.62], [10.496, 6.205, 6.323], [9.582, 9.639, 3.19], [1.506, 3.909, 7.884], [6.623, 9.912, 4.293], [1.18, 1.337, 9.645], [2.159, 1.997, 2.241], [10.571, 5.936, 9.613], [6.532, 10.56, 7.351], [5.706, 8.502, 9.613], [9.685, 1.915, 2.342]], "O": [[9.472, 9.203, 1.401], [1.243, 7.033, 10.158], [5.351, 10.121, 8.715], [9.427, 5.565, 5.044], [0.556, 2.943, 2.419], [7.219, 4.111, 5.74], [7.647, 3.366, 0.34], [6.84, 7.901, 8.216], [8.377, 6.341, 2.383], [5.194, 9.391, 3.171], [2.581, 0.95, 8.458], [1.341, 6.569, 5.379], [1.739, 3.145, 6.226], [4.835, 2.21, 9.665], [2.209, 4.8, 0.637], [3.839, 5.315, 4.43], [9.153, 2.286, 6.269], [6.641, 1.013, 4.425], [4.399, 7.233, 10.005], [7.227, 5.977, 0.127], [8.596, 3.349, 2.864], [8.317, 10.193, 7.425], [8.411, 3.716, 8.576], [9.985, 4.85, 0.388], [3.206, 4.218, 8.675], [8.98, 6.445, 8.818], [5.901, 9.537, 5.958], [5.914, 4.897, 8.428], [9.613, 0.652, 3.577], [3.966, 10.186, 0.234], [1.687, 8.659, 7.225], [0.537, 5.476, 7.862], [6.302, 1.693, 7.29], [9.728, 7.914, 6.632], [2.292, 0.242, 2.635], [0.713, 3.125, 9.32], [10.135, 0.917, 8.962], [0.244, 8.799, 4.161], [3.16, 3.139, 3.257], [6.636, 8.876, 0.418], [4.623, 3.437, 5.996], [8.061, 8.837, 3.916], [3.499, 0.777, 5.335], [9.727, 1.323, 0.616], [4.727, 4.043, 0.759], [1.133, 6.127, 2.472], [1.138, 10.272, 10.486], [6.188, 6.685, 4.797], [5.935, 4.123, 3.244], [3.07, 8.243, 4.491], [4.135, 6.362, 1.979], [0.365, 0.152, 6.288], [4.19, 6.904, 6.975], [2.425, 1.983, 0.376], [6.027, 1.338, 1.594], [2.223, 8.304, 1.885], [9.838, 8.923, 9.413]], "Zn": [[6.791, 2.361, 3.09], [4.971, 3.254, 7.945], [8.134, 6.806, 4.233], [5.188, 1.604, 5.492], [8.054, 7.807, 1.176], [8.933, 3.73, 4.785], [5.615, 10.203, 1.406], [1.061, 8.666, 9.085], [5.901, 7.656, 6.495], [2.085, 1.031, 6.529], [4.706, 7.436, 3.582], [5.396, 6.102, 0.53], [4.261, 5.935, 8.587], [9.387, 2.712, 9.916], [3.489, 10.147, 4.032]]}}, "structure_relaxed_by_dft": {"cubic_cell_side_angstrom": 10.709, "positions_angstrom": {"Ga": [[5.68, 4.839, 4.995], [9.607, 0.778, 7.163], [0.309, 9.083, 6.004], [7.538, 5.276, 9.12], [5.981, 2.652, 0.346], [2.731, 7.472, 6.191], [2.992, 3.773, 5.049], [2.369, 9.912, 1.125], [2.38, 6.682, 0.96], [3.221, 3.514, 10.404], [4.234, 4.564, 2.595], [7.653, 2.987, 7.078], [4.049, 0.506, 9.444], [9.876, 10.274, 10.641], [0.637, 4.584, 1.623], [8.649, 8.285, 8.138], [8.209, 4.792, 1.426], [1.497, 7.496, 3.61], [10.479, 6.197, 6.311], [9.574, 9.611, 3.191], [1.494, 3.902, 7.868], [6.619, 9.909, 4.287], [1.162, 1.333, 9.635], [2.157, 1.987, 2.244], [10.556, 5.922, 9.603], [6.502, 10.547, 7.336], [5.675, 8.483, 9.6], [9.674, 1.911, 2.358]], "O": [[9.458, 9.183, 1.4], [1.249, 7.018, 10.148], [5.313, 10.092, 8.683], [9.408, 5.548, 5.036], [0.559, 2.936, 2.441], [7.201, 4.119, 5.738], [7.648, 3.36, 0.331], [6.816, 7.862, 8.208], [8.371, 6.341, 2.391], [5.19, 9.389, 3.16], [2.564, 0.961, 8.436], [1.349, 6.533, 5.365], [1.711, 3.141, 6.203], [4.811, 2.203, 9.651], [2.223, 4.775, 0.642], [3.814, 5.332, 4.403], [9.137, 2.286, 6.241], [6.646, 1.032, 4.427], [4.36, 7.215, 10.0], [7.229, 5.979, 0.131], [8.583, 3.355, 2.853], [8.291, 10.166, 7.412], [8.419, 3.721, 8.558], [9.968, 4.84, 0.392], [3.199, 4.201, 8.647], [8.971, 6.438, 8.797], [5.871, 9.524, 5.941], [5.892, 4.871, 8.45], [9.576, 0.648, 3.596], [3.961, 10.147, 0.236], [1.697, 8.636, 7.22], [0.545, 5.479, 7.852], [6.284, 1.699, 7.287], [9.71, 7.904, 6.612], [2.267, 0.231, 2.65], [0.704, 3.129, 9.32], [10.101, 0.917, 8.95], [0.255, 8.781, 4.155], [3.173, 3.124, 3.253], [6.651, 8.88, 0.391], [4.599, 3.451, 5.977], [8.055, 8.819, 3.931], [3.493, 0.788, 5.322], [9.73, 1.325, 0.627], [4.735, 4.044, 0.75], [1.145, 6.105, 2.472], [1.137, 10.246, 10.465], [6.181, 6.686, 4.781], [5.937, 4.139, 3.23], [3.077, 8.239, 4.494], [4.144, 6.369, 1.964], [0.366, 0.161, 6.274], [4.199, 6.849, 6.951], [2.42, 1.961, 0.378], [6.024, 1.337, 1.586], [2.218, 8.287, 1.895], [9.825, 8.9, 9.396]], "Zn": [[6.771, 2.369, 3.08], [4.95, 3.242, 7.921], [8.129, 6.806, 4.237], [5.175, 1.623, 5.476], [8.046, 7.783, 1.156], [8.918, 3.718, 4.776], [5.618, 10.182, 1.399], [1.069, 8.647, 9.075], [5.897, 7.639, 6.481], [2.074, 1.048, 6.507], [4.709, 7.44, 3.569], [5.393, 6.062, 0.509], [4.237, 5.916, 8.58], [9.369, 2.721, 9.92], [3.49, 10.133, 4.03]]}}, "run_times": ["melt and quench on the learned potential PET-MAD-S 1.6, 6 runs (100 atoms): 1,724 to 3,545 s each on 16 vCPUs (AMD EPYC, Intel Xeon).", "r²SCAN response to a field in our DFT code, 4 runs (100 atoms): 26 to 32 s each on one H100."]}